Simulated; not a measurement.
{"formula": "Y4Al4O11", "space_group": "Pm", "property": "spontaneous polarisation and its reversal", "method": {"name": "r²SCAN, by the Berry phase along a path from a relaxed non-polar structure, at 0 K", "program": "The DFT code, with our own scripts for that structure, the path, the branch and the barrier", "known_error": "In our tests on 22 ferroelectric phases, the polarisation at 0 K was typically 28% from the one measured at finite temperature and usually too high, by half or more in all five with barriers under 5 meV per atom. At worst it was 6.6 times the measured one in SrBi₂Ta₂O₉ and 3.5 times in Sn₂P₂S₆, or 1.9 and 2.3 times other published values, which we took up only after seeing those misses. No measurement tests the barrier or the field."}, "notes": ["The polarisation by this route is the change from the reference, a non-polar structure halfway to the reversed crystal, on the one branch that the Berry phase follows over 6 points of a path from there to the crystal, which are interpolated and not relaxed. It is the charge that this route carries, and one that moves other atoms, or turns whole molecules, can give another size or the opposite sign.", "The components add as vectors along the cell's oblique axes, and so aren't projections.", "The reference was relaxed with its symmetry held, and is given with its own axes, origin and order of sites.", "The reference is the top of the path. Another route could be easier.", "The search went on to far references, which take a large shear, or a shift of over 1.2 Å for some atom or 0.56 Å as a root mean square.", "References were sought only in the crystal's primitive cell. An antipolar order that needs a larger cell wasn't tried, and could lie far lower, even below the crystal.", "The remaining notes are on the crystal's structure and ground state.", "The gap in r²SCAN is typically 20 to 30% too narrow, by our tests."], "caution": "Some of these results are doubtful; see the notes after them.", "structure": {"cell": {"a": 5.176, "b": 7.346, "c": 5.321, "beta": 90.16}, "sites": [["Y", "1a", 0, 0, 0], ["Y", "1a", 0.4789, 0, 0.5011], ["Y", "1b", 0.4996, 0.5, 0.6038], ["Y", "1b", 0.9801, 0.5, 0.1088], ["Al", "2c", 0.4905, 0.2509, 0.0527], ["Al", "2c", 0.9896, 0.2525, 0.554], ["O", "1a", 0.571, 0, 0.075], ["O", "1a", 0.9085, 0, 0.5735], ["O", "1b", 0.4084, 0.5, 0.0314], ["O", "2c", 0.1967, 0.2087, 0.2599], ["O", "2c", 0.2845, 0.208, 0.7585], ["O", "2c", 0.6969, 0.2939, 0.3463], ["O", "2c", 0.7841, 0.2918, 0.8473]], "relaxed_in": "r²SCAN", "starting_structure": "a calculated one from the Open Quantum Materials Database"}, "values": {"spontaneous_polarisation_μC_per_cm2": null, "switching_barrier_upper_bound_meV_per_atom": 61.1, "polar_well_depth_upper_bound_meV_per_atom": 61.1, "ideal_switching_field_upper_bound_MV_per_cm": null, "polarisation_by_this_route_μC_per_cm2": 0.8, "its_components_along_the_axes_μC_per_cm2": {"a": -0.4, "c": 0.7}, "quanta_between_branches_μC_per_cm2": {"a": 41.0, "c": 42.1}, "shifts_along_the_polarisation_Å": {"Y1": -0.3, "Y2": -0.25, "Y3": 0.19, "Y4": 0.26, "Al1": -0.03, "Al2": -0.02, "O1": -0.11, "O2": 0.26, "O3": 0.07, "O4": -0.01, "O5": 0.02, "O6": -0.08, "O7": -0.04}, "reference_band_gap_eV": 0.49, "reference_energy_above_the_crystal_meV_per_atom": 61.1, "reference_structure": {"space_group": "P4/m", "cell": {"a": 5.197, "c": 7.418}, "sites": [["Y", "2e", 0, 0.5, 0], ["Y", "2f", 0, 0.5, 0.5], ["Al", "2g", 0, 0, 0.2515], ["Al", "2h", 0.5, 0.5, 0.2532], ["O", "1a", 0, 0, 0], ["O", "1b", 0, 0, 0.5], ["O", "1c", 0.5, 0.5, 0], ["O", "8l", 0.1994, 0.3018, 0.2507]]}}, "ground_state": {"method": "r²SCAN", "program": "dft", "energy_above_hull_meV_per_atom": 81, "magnetic_order": "none"}, "notes_on_the_results": {"notes": ["The polarisation is given as this route's and not as the crystal's, since the route carries so little charge for its barrier that a field is unlikely to drive it.", "The shifts of the crystal's sites run from the reference to the crystal, and are measured from the mean of the O atoms. The largest shift in any direction is 0.47 Å, of O.", "No switching field is given, since the polarisation is under 1 μC/cm².", "The path has a gap at every point that was calculated.", "Another reference, in space group P-1, lies 228 meV per atom above the crystal. Its unrelaxed path's barrier is 339 meV per atom. By that route the polarisation would be 123 μC/cm² along [1 0 0.01], since other atoms end in other places, and so more or less charge is carried across the crystal.", "Another reference, in space group C2/m, lies 255 meV per atom above the crystal. It gives no polarisation, since it has no gap, or one under 0.15 eV, in r²SCAN (whose gaps are usually too narrow).", "A far one, in space group P2/m, lies 240 meV per atom above the crystal. It gives no polarisation, since it has no gap, or one under 0.15 eV, in r²SCAN (whose gaps are usually too narrow)."]}, "run_times": {"this_property": ["r²SCAN relaxation, 8 runs (19 atoms): from 10 s (48 k-points, 7 steps) to 29 s (192 k-points, 6 steps) on 16 vCPUs (AMD EPYC), summing to 2.0 min.", "r²SCAN single point (19 atoms, 200 k-points): 15 s on 4 vCPUs (AMD EPYC).", "r²SCAN single point, 3 runs (19 atoms): from 13 s (392 k-points) to 16 s (500 k-points) on 16 vCPUs (AMD EPYC), summing to 43 s.", "r²SCAN single point with band energies, 4 runs (19 atoms): from 7 s (96 k-points, bands at 30 k-points) to 15 s (96 k-points, bands at 303 k-points) on 16 vCPUs (AMD EPYC), summing to 42 s.", "r²SCAN single point with band energies (19 atoms, 108 k-points, bands at 15 k-points): 11 s on 4 vCPUs (AMD EPYC).", "r²SCAN single point with Berry-phase polarisation, 13 runs (19 atoms): from 10 s (320 k-points) to 32 s (336 k-points) on 16 vCPUs (AMD EPYC), summing to 4.6 min.", "Together these used 2.2 vCPU-hours."]}}